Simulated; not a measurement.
{"series": "Guests making the same hops into vacancies of amorphous WSi₂, in which only the guest changes", "guest": "Rh", "host": "amorphous WSi₂", "what": "One Rh atom on a site of W, hopping into a vacancy of that site's element beside it. A real glass needn't diffuse by vacancies, which can close up, above all when it's warm.", "method": "Plane-wave PAW DFT in our DFT code, in neutral cells at the host's own lattice, with a Gaussian smearing of 0.1 eV and no vibrational terms. r²SCAN relaxed the atoms to about 0.025 eV/Å, and ran climbing-image elastic bands to 0.06, at the one k-point (¼, ¼, ¼) and without the program's default test that a top has only one unstable direction. Its energies are single points with a search for lower electronic states, on a shifted 2×2×2 mesh, with a smooth cutoff centred on 510 eV, and are extrapolated to no smearing. PBEsol and RPBE have the same structures, scaled to the host's volume in that functional, with no relaxation or search of their own, so a very low barrier can come out negative. They start from r²SCAN's state, or for a foreign guest from V to Ni afresh, with a moment on it.", "search": "The learned potential PET-MAD-S 1.6 tried 24 random vacancies, each with up to three of its nearest like atoms. 23 stayed open at both ends of a hop with a barrier, and each took its easiest such hop. r²SCAN ran 12 of them for the host's own atom, and these are among those that it confirmed. So they aren't a fair sample of all its sites, and probably favour that atom over a guest. A guest starts from that atom's band. The potential also relaxed three bowed paths for it, and r²SCAN ran the lowest that went another way, if that was about as low. Other neighbours' hops, and the vacancy's way back round the guest, weren't tried.", "definitions": "The substitution energy is that of exchanging a host atom for the guest, with both elements as reservoirs. It and the binding count from any lower state to which the host relaxed once its atom was put back (host_settled_by_eV). A vacancy's formation energy is against its own element too. The binding is positive where the guest makes the vacancy cheaper to form. The barrier is the path's top over its start. The activation over the host's own atom is the guest's barrier, less that atom's on the same hop and less the binding. An element's reference is its crystal, relaxed in each functional: face-centred cubic Rh; body-centred cubic W. A rate is (kT/h) exp(−barrier/kT), with that prefactor assumed, for a guest that is already at the start. It ignores the hop back, and so is no rate of diffusion. Neighbours lie within 0.45 Å of the sum of the two covalent radii. Charges and volumes are Bader's, and are null where the program warned of unstable basins at or beside the guest, and for Be, whose charges proved erratic. Moments are Hirshfeld's, and in a host that is otherwise no magnet a small one on the cell alone may be an artefact. atoms_near lists those within 3.6 Å of the guest, by their x, y and z from it in Å. band is at the one k-point, and gives each image's distance of the guest from its start in Å, and its energy in eV. Of the other bands, an unfinished one was usually stopped as too high, so its top is no saddle, and one to no well ends under 0.05 eV below its top. band's_warnings are the program's own codes. estimated_change_at_a_relaxed_volume_eV comes from the pressures and the bulk modulus, and isn't included in any value.", "lab_check": "This sort of host hasn't been checked. In metallic glasses, changes between guests in the main method's mean activation over the host's own atom missed those in measured activation energies of diffusion by 105% of their size.", "known_errors": "Sites differ, and one guest's barriers in one host scatter by a median 60% of their mean. A missed path leaves a barrier too high. Twice as many bowed paths from another seed moved 48 barriers by a mean of 0.000 eV (0.0% of their mean size). Going from the one k-point to the mesh moved 1309 barriers of voids and vacancies by a mean of 0.05 eV (5% of their mean size), and a 3×3×3 mesh then moved 16 voids' barriers by a mean of 0.02 eV (1% of their mean size). VASP's r²SCAN, on the same structures, differed from 23 barriers by a mean of 0.005 eV (0.5% of their mean size). The test of a top's order left 13 voids' barriers unchanged, 12 of them in metallic glasses. Three more, in trial cells of nitrides, gave no comparison, as the repeat found a lower start. No larger cell was tried.", "the_host": {"cells": "3 periodic cells with no surface, chosen from four or five for a low energy and no strong Bragg peak, though so small a cell can be partly ordered or demixed. Learned potentials quenched them from the melt (NEP89, under 1 GPa, at about 2 and 10 K/ps). The learned PET-MAD-S 1.6 annealed each briefly and kept whichever of 580 or more local disturbances, swaps of unlike atoms among them, lowered it, and r²SCAN relaxed it to about zero stress. Such a glass can still settle further, and a deposited film can be more porous, less pure or crystalline.", "atoms_in_a_cell": {"Si": 72, "W": 36}, "in_r²SCAN_without_spin": {"density_g_cm3": 9.02, "one_cell's_rough_bulk_modulus_GPa": 180, "states_at_the_Fermi_level_per_eV_and_atom": 0.32, "mean_Bader_charges_e": {"Si": -0.1, "W": 0.2}}}, "over_the_hops": {"on_W_sites": {"substitution_energy_eV": {"count": 4, "mean": {"r²SCAN": -0.94, "PBEsol": -0.85, "RPBE": -0.88}, "r²SCAN's_range": [-1.13, -0.72], "r²SCAN's_standard_error": 0.08, "methods'_agreement_beyond_0.05_eV": {"on_each_member's_sign": {"agree": 4, "disagree": 0}, "on_each_pair's_order": {"agree": 4, "disagree": 0, "too_close_to_tell": 2}}}, "binding_to_the_vacancy_eV": {"count": 4, "mean": {"r²SCAN": 0.41, "PBEsol": 0.32, "RPBE": 0.31}, "r²SCAN's_range": [0.04, 0.67], "r²SCAN's_standard_error": 0.13, "methods'_agreement_beyond_0.05_eV": {"on_each_member's_sign": {"agree": 3, "disagree": 0, "too_close_to_tell": 1}, "on_each_pair's_order": {"agree": 5, "disagree": 1}}}, "barrier_eV": {"count": 4, "mean": {"r²SCAN": 1.74, "PBEsol": 1.76, "RPBE": 1.59}, "r²SCAN's_range": [1.22, 2.24], "r²SCAN's_standard_error": 0.21, "methods'_agreement_beyond_0.05_eV": {"on_each_member's_sign": {"agree": 4, "disagree": 0}, "on_each_pair's_order": {"agree": 5, "disagree": 0, "too_close_to_tell": 1}}}, "activation_over_the_host's_own_atom_eV": {"count": 4, "mean": {"r²SCAN": -1.02, "PBEsol": -0.9, "RPBE": -0.95}, "r²SCAN's_range": [-0.87], "r²SCAN's_standard_error": 0.08, "methods'_agreement_beyond_0.05_eV": {"on_each_member's_sign": {"agree": 4, "disagree": 0}, "on_each_pair's_order": {"agree": 4, "disagree": 0, "too_close_to_tell": 2}}}}}, "hops": [{"hop": 1, "cell": 1, "between_sites_of": "W", "barrier_eV": {"r²SCAN": 2.24, "PBEsol": 2.08, "RPBE": 1.98}, "end_over_start_eV": {"r²SCAN": 0.83, "PBEsol": 0.73, "RPBE": 0.72}, "substitution_energy_eV": {"r²SCAN": -0.72, "PBEsol": -0.61, "RPBE": -0.61}, "binding_to_the_vacancy_eV": {"r²SCAN": 0.04, "PBEsol": 0.04, "RPBE": 0.06}, "activation_over_the_host's_own_atom_eV": {"r²SCAN": -0.9, "PBEsol": -0.83, "RPBE": -0.93}, "barrier_of_the_host's_own_atom_eV": {"r²SCAN": 3.1, "PBEsol": 2.87, "RPBE": 2.85}, "vacancy's_formation_energy_with_no_guest_eV": {"PBEsol": 0.67, "RPBE": 0.39}, "log10_of_the_hop's_rate_per_s": {"100 °C": {"r²SCAN": -17.3, "PBEsol": -15.2, "RPBE": -13.8, "spread": 3.5}, "400 °C": {"r²SCAN": -3.6, "PBEsol": -2.4, "RPBE": -1.7, "spread": 1.9}}, "in_r²SCAN": {"with_no_vacancy": {"distance_from_the_site_Å": 0.3, "neighbours": {"Si": {"count": 8, "shortest_Å": 2.4, "mean_Å": 2.51}, "W": {"count": 2, "shortest_Å": 3.01, "mean_Å": 3.13}}, "charge_e": -1.02, "volume_Å³": 17.5, "moment_μB": 0.0}, "at_the_start": {"neighbours": {"Si": {"count": 8, "shortest_Å": 2.44, "mean_Å": 2.52}, "W": {"count": 1, "shortest_Å": 3.26, "mean_Å": 3.26}}, "charge_e": -1.03, "volume_Å³": 18.5, "moment_μB": 0.0}, "at_the_top": {"neighbours": {"Si": {"count": 6, "shortest_Å": 2.28, "mean_Å": 2.52}}, "charge_e": -1.03, "volume_Å³": 19.3, "moment_μB": 0.0, "atoms_near": "Si -0.01 -0.32 2.26; Si 1.44 1.60 0.92; Si -1.36 -1.33 -1.49; Si -2.17 0.37 1.10; Si 1.73 1.14 -1.82; Si 2.48 -1.14 0.92; Si -1.63 2.53 0.22; Si -0.14 2.60 -1.59; Si 1.08 -2.86 -0.42; Si -1.37 0.89 -2.83"}, "moving_most_across_the_top": "the guest", "at_the_end": {"neighbours": {"Si": {"count": 7, "shortest_Å": 2.31, "mean_Å": 2.55}, "W": {"count": 2, "shortest_Å": 3.03, "mean_Å": 3.17}}, "charge_e": -1.06, "volume_Å³": 19.1, "moment_μB": 0.0}, "jump_Å": 2.86, "neighbours_left_behind": 7, "other_atoms_that_moved_over_1_Å": ["Si 1.2", "Si 1.2", "Si 1.0"], "band": [[0.0, 0.0], [0.0, -0.01], [0.1, 0.06], [0.0, 0.37], [0.0, 0.71], [0.2, 1.13], [1.1, 2.23], [1.9, 1.62], [2.4, 1.34], [2.8, 1.41], [2.9, 0.84]], "moved_with_spin": false, "rise_in_the_cell's_pressure_from_start_to_top_GPa": 0.04, "estimated_change_at_a_relaxed_volume_eV": {"barrier": 0.0}}}, {"hop": 2, "cell": 1, "between_sites_of": "W", "barrier_eV": {"r²SCAN": 1.72, "PBEsol": 1.75, "RPBE": 1.59}, "end_over_start_eV": {"r²SCAN": -0.52, "PBEsol": -0.42, "RPBE": -0.39}, "substitution_energy_eV": {"r²SCAN": -0.95, "PBEsol": -0.95, "RPBE": -0.93}, "binding_to_the_vacancy_eV": {"r²SCAN": 0.52, "PBEsol": 0.25, "RPBE": 0.31}, "activation_over_the_host's_own_atom_eV": {"r²SCAN": -1.12, "PBEsol": -0.93, "RPBE": -0.96}, "barrier_of_the_host's_own_atom_eV": {"r²SCAN": 2.32, "PBEsol": 2.43, "RPBE": 2.23}, "vacancy's_formation_energy_with_no_guest_eV": {"r²SCAN": 2.34, "PBEsol": 2.19, "RPBE": 1.98}, "log10_of_the_hop's_rate_per_s": {"100 °C": {"r²SCAN": -10.4, "PBEsol": -10.8, "RPBE": -8.5, "spread": 2.3}, "400 °C": {"r²SCAN": 0.2, "PBEsol": 0.0, "RPBE": 1.3, "spread": 1.3}}, "in_r²SCAN": {"with_no_vacancy": {"distance_from_the_site_Å": 0.1, "neighbours": {"Si": {"count": 8, "shortest_Å": 2.38, "mean_Å": 2.62}, "W": {"count": 5, "shortest_Å": 2.78, "mean_Å": 2.96}}, "charge_e": -0.93, "volume_Å³": 16.2, "moment_μB": 0.0}, "at_the_start": {"neighbours": {"Si": {"count": 6, "shortest_Å": 2.35, "mean_Å": 2.51}, "W": {"count": 4, "shortest_Å": 2.93, "mean_Å": 2.98}}, "charge_e": -0.98, "volume_Å³": 17.7, "moment_μB": 0.0, "atoms_near": "Si -1.02 -1.08 -1.82; Si 1.74 -1.08 -1.24; Si 0.15 -1.42 1.96; Si -0.36 2.05 -1.36; Si -2.27 -0.97 0.58; Si -0.69 2.56 1.12; W -2.61 1.29 -0.35; W 2.56 -1.04 1.10; W 1.33 1.27 2.36; W -1.61 0.53 2.51; Si 2.16 1.42 -1.67; Si 1.84 2.82 0.27"}, "at_the_top": {"neighbours": {"Si": {"count": 5, "shortest_Å": 2.25, "mean_Å": 2.4}, "W": {"count": 3, "shortest_Å": 2.82, "mean_Å": 3.06}}, "charge_e": -1.12, "volume_Å³": 19.7, "moment_μB": 0.0, "atoms_near": "Si 0.49 -0.16 2.19; Si -2.34 0.13 0.13; Si -1.04 0.76 -1.97; Si 1.70 0.02 -1.65; Si -0.05 -2.52 0.97; W 2.75 -0.06 0.62; W -1.64 1.68 2.03; W 1.28 2.28 1.93; Si 2.35 -2.59 0.15; Si -2.61 -1.50 -1.82"}, "moving_most_across_the_top": "the guest", "at_the_end": {"neighbours": {"Si": {"count": 8, "shortest_Å": 2.48, "mean_Å": 2.56}, "W": {"count": 1, "shortest_Å": 3.24, "mean_Å": 3.24}}, "charge_e": -0.82, "volume_Å³": 17.5, "moment_μB": 0.0}, "jump_Å": 2.46, "neighbours_left_behind": 5, "other_atoms_that_moved_over_1_Å": [], "band": [[0.0, 0.0], [0.0, 0.08], [0.1, 1.05], [0.1, 1.18], [0.0, 0.34], [0.1, 0.09], [0.5, 0.89], [1.2, 1.75], [1.7, 1.24], [2.1, -0.01], [2.5, -0.54]], "moved_with_spin": false, "rise_in_the_cell's_pressure_from_start_to_top_GPa": 0.47, "estimated_change_at_a_relaxed_volume_eV": {"barrier": 0.01}}}, {"hop": 3, "cell": 2, "between_sites_of": "W", "barrier_eV": {"r²SCAN": 1.22, "PBEsol": 1.5, "RPBE": 1.24}, "end_over_start_eV": {"r²SCAN": -0.05, "PBEsol": -0.13, "RPBE": -0.15}, "substitution_energy_eV": {"r²SCAN": -0.96, "PBEsol": -0.87, "RPBE": -0.96}, "binding_to_the_vacancy_eV": {"r²SCAN": 0.67, "PBEsol": 0.62, "RPBE": 0.52}, "activation_over_the_host's_own_atom_eV": {"r²SCAN": -0.87, "PBEsol": -0.72, "RPBE": -0.74}, "barrier_of_the_host's_own_atom_eV": {"r²SCAN": 1.42, "PBEsol": 1.6, "RPBE": 1.46}, "vacancy's_formation_energy_with_no_guest_eV": {"PBEsol": 1.51, "RPBE": 1.26}, "log10_of_the_hop's_rate_per_s": {"100 °C": {"r²SCAN": -3.7, "PBEsol": -7.4, "RPBE": -3.9, "spread": 3.7}, "400 °C": {"r²SCAN": 4.0, "PBEsol": 1.9, "RPBE": 3.8, "spread": 2.1}}, "in_r²SCAN": {"with_no_vacancy": {"distance_from_the_site_Å": 0.7, "neighbours": {"Si": {"count": 6, "shortest_Å": 2.31, "mean_Å": 2.5}, "W": {"count": 4, "shortest_Å": 2.89, "mean_Å": 2.99}}, "charge_e": -0.96, "volume_Å³": 17.3, "moment_μB": 0.0}, "at_the_start": {"neighbours": {"Si": {"count": 6, "shortest_Å": 2.35, "mean_Å": 2.47}, "W": {"count": 4, "shortest_Å": 2.96, "mean_Å": 3.13}}, "charge_e": -0.91, "volume_Å³": 18.6, "moment_μB": 0.0, "atoms_near": "Si 0.77 -0.17 -2.21; Si -0.43 -2.25 0.67; Si -2.34 0.60 -0.52; Si 2.45 0.16 0.54; Si -0.12 0.01 2.54; Si -0.70 2.44 0.41; W -2.40 -0.66 1.60; W 1.35 2.07 1.70; W -2.26 -2.00 -1.16; W -1.66 -0.14 -2.89"}, "at_the_top": {"neighbours": {"Si": {"count": 7, "shortest_Å": 2.34, "mean_Å": 2.49}}, "charge_e": -1.14, "volume_Å³": 19.1, "moment_μB": 0.0, "atoms_near": "Si 1.35 1.79 0.68; Si 1.79 -0.50 -1.48; Si -0.28 1.24 -2.02; Si 1.39 -1.88 0.56; Si -2.02 -0.79 1.05; Si -0.08 -1.10 2.49; Si -1.56 -2.11 -1.01; Si -1.45 1.55 2.41; Si 2.79 -0.09 1.77; Si 0.26 -2.47 -2.55; Si 2.15 2.13 -1.95"}, "moving_most_across_the_top": "the guest", "at_the_end": {"neighbours": {"Si": {"count": 8, "shortest_Å": 2.42, "mean_Å": 2.53}, "W": {"count": 3, "shortest_Å": 3.02, "mean_Å": 3.21}}, "charge_e": -1.12, "volume_Å³": 18.1, "moment_μB": 0.0}, "jump_Å": 2.58, "neighbours_left_behind": 5, "other_atoms_that_moved_over_1_Å": [], "band": [[0.0, 0.0], [0.5, 0.31], [1.1, 0.7], [1.8, 0.91], [2.3, 0.21], [2.2, 0.35], [2.0, 1.23], [2.3, 0.74], [2.5, 0.13], [2.5, 0.03], [2.6, -0.07]], "other_bands'_tops_eV": ["1.62"], "moved_with_spin": false, "rise_in_the_cell's_pressure_from_start_to_top_GPa": 0.79, "estimated_change_at_a_relaxed_volume_eV": {"barrier": 0.01}}}, {"hop": 4, "cell": 3, "between_sites_of": "W", "barrier_eV": {"r²SCAN": 1.77, "PBEsol": 1.72, "RPBE": 1.57}, "end_over_start_eV": {"r²SCAN": 0.93, "PBEsol": 1.04, "RPBE": 0.9}, "substitution_energy_eV": {"r²SCAN": -1.13, "PBEsol": -0.98, "RPBE": -1.01}, "binding_to_the_vacancy_eV": {"r²SCAN": 0.4, "PBEsol": 0.36, "RPBE": 0.35}, "activation_over_the_host's_own_atom_eV": {"PBEsol": -1.12, "RPBE": -1.18}, "barrier_of_the_host's_own_atom_eV": {"r²SCAN": 2.56, "PBEsol": 2.48, "RPBE": 2.4}, "vacancy's_formation_energy_with_no_guest_eV": {"r²SCAN": 1.39, "PBEsol": 1.53, "RPBE": 1.28}, "log10_of_the_hop's_rate_per_s": {"100 °C": {"r²SCAN": -11.0, "PBEsol": -10.4, "RPBE": -8.3, "spread": 2.7}, "400 °C": {"r²SCAN": -0.1, "PBEsol": 0.2, "RPBE": 1.4, "spread": 1.5}}, "in_r²SCAN": {"with_no_vacancy": {"distance_from_the_site_Å": 0.2, "neighbours": {"Si": {"count": 7, "shortest_Å": 2.31, "mean_Å": 2.49}, "W": {"count": 3, "shortest_Å": 3.08, "mean_Å": 3.13}}, "charge_e": -1.12, "volume_Å³": 17.4, "moment_μB": 0.0}, "at_the_start": {"neighbours": {"Si": {"count": 8, "shortest_Å": 2.27, "mean_Å": 2.53}, "W": {"count": 2, "shortest_Å": 3.03, "mean_Å": 3.09}}, "charge_e": -1.17, "volume_Å³": 17.9, "moment_μB": 0.0, "atoms_near": "Si 1.88 -0.92 0.89; Si 0.52 0.84 2.19; Si -0.40 -2.31 -0.64; Si -2.13 0.80 -0.85; Si 0.97 -0.39 -2.23; Si 1.05 1.88 -1.28; Si -0.92 -2.02 1.71; Si -2.58 0.30 1.41; W -1.48 -0.97 -2.46; W 2.73 1.45 0.60; Si -1.21 3.00 -0.75"}, "at_the_top": {"neighbours": {"Si": {"count": 6, "shortest_Å": 2.27, "mean_Å": 2.47}, "W": {"count": 2, "shortest_Å": 3.08, "mean_Å": 3.18}}, "charge_e": -1.13, "volume_Å³": 19.3, "moment_μB": 0.0, "atoms_near": "Si 1.80 -0.74 1.17; Si -1.79 -1.37 0.58; Si -0.33 1.46 -1.82; Si -1.16 -1.07 -1.76; Si -0.42 -0.64 2.59; Si 1.78 1.54 1.50; Si 2.10 0.11 -2.24; W 1.91 2.25 -0.89; Si -2.47 0.81 1.75; W -3.15 0.27 -0.87; Si -0.34 3.44 -0.33; Si -0.54 1.75 3.04"}, "moving_most_across_the_top": "the guest", "at_the_end": {"neighbours": {"Si": {"count": 7, "shortest_Å": 2.29, "mean_Å": 2.48}, "W": {"count": 1, "shortest_Å": 3.31, "mean_Å": 3.31}}, "charge_e": null, "moment_μB": 0.0}, "jump_Å": 3.36, "neighbours_left_behind": 8, "other_atoms_that_moved_over_1_Å": [], "band": [[0.0, 0.0], [0.2, 0.22], [1.6, 1.15], [1.7, 1.47], [1.6, 1.41], [1.6, 1.41], [1.7, 1.29], [1.7, 1.22], [2.1, 1.67], [3.2, 1.03], [3.4, 0.91]], "moved_with_spin": false, "rise_in_the_cell's_pressure_from_start_to_top_GPa": 0.59, "estimated_change_at_a_relaxed_volume_eV": {"barrier": 0.02}}}], "run_times": ["r²SCAN relaxations and elastic bands in our DFT code, for a hop into a vacancy, 4 runs (107 atoms): 31 to 55 s each on one H200.", "searches for lower electronic states, and single points in r²SCAN, PBEsol and RPBE, in our DFT code, 10 runs (107 to 108 atoms): 21 to 84 s each on one H200.", "a search for paths on the learned potential PET-MAD-S 1.6, 4 runs (107 atoms): 853 to 1,302 s each on 4 vCPUs (AMD EPYC).", "r²SCAN relaxations and elastic bands in our DFT code, for a hop into a vacancy, 4 runs (107 atoms): 533 to 1,227 s each on 16 vCPUs (AMD EPYC, Intel Xeon).", "r²SCAN relaxations in our DFT code, of a guest on the host's site, 4 runs (108 atoms): 78 to 122 s each on 8 vCPUs (AMD EPYC).", "searches for lower electronic states, and single points in r²SCAN, PBEsol and RPBE, in our DFT code, 4 runs (108 atoms): 394 to 616 s each on 16 vCPUs (AMD EPYC).", "r²SCAN relaxation of an element's crystal in our DFT code, 2 runs (1 atoms): 9 s each on 8 vCPUs (AMD EPYC).", "PBEsol relaxation of an element's crystal in our DFT code, 2 runs (1 atoms): 7 s each on 8 vCPUs (AMD EPYC).", "RPBE relaxation of an element's crystal in our DFT code, 2 runs (1 atoms): 8 to 9 s each on 8 vCPUs (AMD EPYC).", "searches for lower electronic states, and single points in r²SCAN, PBEsol and RPBE, in our DFT code (108 atoms): 27 s on one H100."]}